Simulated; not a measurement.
{"formula": "Ba", "space_group": "Im-3m", "property": "the elastic constants, and the bulk, shear and Young's moduli", "method": {"name": "small strains, starting from the crystal as relaxed in r²SCAN+D4", "program": "our DFT code", "run_in": "r²SCAN+D4", "as_run": ["Our DFT code strained the relaxed crystal, in r²SCAN+D4."], "in_general": "The cell is strained slightly along each independent direction, its atoms are relaxed, and the elastic constants are read from the stresses, in the ground state's own method and magnetic order. The moduli are Hill's means for a dense polycrystal at 0 K. They say how a perfect crystal gives at first, and nothing of when it yields or breaks. Our DFT code, VASP or ABINIT gives the forces and stresses, and our own scripts fit the constants to them. Outside our DFT code they also relax the atoms, and they correct VASP's stress for its cutoff."}, "notes": ["Our DFT code strained the relaxed crystal, in r²SCAN+D4."], "values": {"bulk_modulus_in_GPa": 9, "shear_modulus_in_GPa": 6, "Young's_modulus_in_GPa": 15}, "structure": {"cell": {"a": 5.045}, "sites": [["Ba", "2a", 0, 0, 0]], "relaxed_in": "r²SCAN+D4", "starting_structure": "a measured one from the Crystallography Open Database"}, "notes_on_the_results": {"notes": ["Elastic constants in GPa (atoms relaxed under strains of about 2%): C₁₁ = 12.9, C₁₂ = 6.4, C₄₄ = 9.2.", "A polycrystal, by Hill's mean: bulk modulus 8.6 GPa, shear modulus 6.0 GPa, Young's modulus 14.7 GPa, Poisson's ratio 0.21.", "A scan of these strained cells with the program dftd4 found no sharp step in D4."]}, "run_times": {"this_calculation": ["Our DFT code, r²SCAN+D4 relaxation in a fixed cell for the elastic constants, 2 runs (1 atom, 19×19×19 k-mesh, 1 step): 9 to 13 s each on 16 vCPUs (Intel Xeon).", "Our DFT code, r²SCAN+D4 relaxation in a fixed cell for the elastic constants (1 atom, 19×19×19 k-mesh, 1 step): 4 s on 4 vCPUs (AMD EPYC).", "dftd4, D4 dispersion coefficients under strain (1 atom): 1 s on 4 vCPUs (AMD EPYC).", "Together these used 6.2 vCPU-minutes."]}}